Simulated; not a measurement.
{"formula": "BaRuO3", "space_group": "R-3m", "property": "a calculation that gave no result", "of": "the optical frequencies, with the atoms that move in each", "method": {"name": "lattice dynamics at Γ, starting from the crystal as relaxed in optB86b-vdW", "program": "VASP 6.6.1", "in_general": "The harmonic frequencies at the zone centre of the primitive cell are calculated in the ground state's own method and magnetic order, for a metal or an insulator. They leave out the longitudinal shift, anharmonicity and the rest of the zone, so they can't show that a crystal is stable. Against 15 or more crystals' measurements, r²SCAN's and HSE06's highest frequency was typically 2 or 3% off, more if soft. Our DFT code gives the force constants, or VASP the forces on displaced atoms, from which our own scripts take them. The scripts impose the crystal's symmetry and the acoustic sum rule, and find the modes."}, "notes": ["Its times may leave out other runs that it had begun."], "structure": {"cell": {"a": 5.729, "c": 21.629}, "sites": [["Ba", "3a", 0, 0, 0], ["Ba", "6c", 0, 0, 0.2187], ["Ru", "3b", 0, 0, 0.5], ["Ru", "6c", 0, 0, 0.383], ["O", "9e", 0.5, 0, 0], ["O", "18h", 0.1572, 0.8428, 0.5587]], "relaxed_in": "optB86b-vdW", "starting_structure": "a calculated one from the Materials Project"}, "notes_on_the_results": {"notes": ["The electrons settled in another magnetic state."]}, "run_times": {"this_calculation": ["VASP, optB86b-vdW forces in one displaced cell for Γ phonons, 4 runs (15 atoms, 500 k-points, spin-polarised): 31 to 47 min each on 16 vCPUs, summing to 2.7 h."]}}